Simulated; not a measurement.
{"material": "amorphous Zr₀.₇Al₀.₃O₁.₈₅ on GaN", "family": "amorphous insulators on GaN and silicon carbide", "design": {"channel": "GaN", "host": "Zr", "guest": "Al", "share": 0.3, "nitrogen": 0}, "what": "band alignment of amorphous Zr₀.₇Al₀.₃O₁.₈₅ on GaN(0001)", "method": "The line-up is the mean of 10 stacks in r²SCAN, and the insulator's edges are the median of 6 vibrating cells in dielectric-dependent PBE0. All were quenched with the learned potential PET-MAD. The channel's edges are HSE06's, with spin–orbit coupling. The code is our DFT code, but for the channel's lattice and spin–orbit shift and the permittivity, which are VASP's. The interfaces are abrupt, with no interlayer. A stack has a gap if r²SCAN gives it over 0.3 eV at its one k-point. The others are averaged in, and the barriers are unsound if they are the majority. The optical permittivity is from r²SCAN in VASP.", "check_against_measurements": {"summary": "Barriers for holes were compared with 18 photoemission values from three groups, mostly of simple oxides on GaN. A change of insulator within one group's values was 0.63 eV off, against 1.03 eV for predicting no change, but among the metal oxides alone it was hardly better than predicting no change. Barriers for electrons failed the same check (1.6 eV off, no better than no change), and oxynitrides, the interface's own dipole and the other properties are unchecked.", "properties": {"barrier for holes": {"bar": "missed, with an error in a change of 0.63 eV, where 0.5 was allowed and predicting no change gives 1.03", "least_change_taken_as_resolved": "0.65 eV"}}, "failed": {"barrier for electrons": "an error in a change of 1.63 eV, against a bar of 0.50 and 1.60 for predicting no change"}}, "caveats": ["The hybrid's gaps of these glasses can miss those of real films by about 2 eV either way. Silica's is 9.9 eV against a measured 8.9 (Afanas'ev and Stesmans, 2000), and MgO's barriers on GaN are 2.3 eV for holes and 0.1 for electrons, against a measured 1.2 and 2.8 (Supardan and colleagues, 2019)."], "caution": "Some of these results are doubtful; see the notes after them.", "against_photoemission": "This very pair wasn't compared. In the check's ZrO₂ on GaN, the insulator's conduction edge over the channel's valence edge is 0.32 eV below one group's measured value, and the barrier for holes is 0.75 eV above one group's measured value. This design may miss by another amount.", "percent_of_stacks_with_a_gap": 100.0, "channel_gap_ev": 3.154, "values": {"electron_barrier_ev": 1.495, "hole_barrier_ev": 1.381, "insulator_gap_ev": 6.03, "density_g_cm3": 4.71, "optical_permittivity": 4.056}, "standard_errors_of_sampling": {"electron_barrier_ev": 0.07, "hole_barrier_ev": 0.077, "insulator_gap_ev": 0.053, "density_g_cm3": 0.07, "optical_permittivity": 0.062}, "definitions": "The barrier for holes is the channel's valence edge less the insulator's, and that for electrons is the insulator's conduction edge less the channel's. By our own rule, the glass's valence edge passes over one filled level for every 20 anions, which in oxides usually puts it 0.2 to 0.7 eV under the highest, and with nitrogen can put it further. Its conduction edge passes over up to as many empty levels that are spread over fewer than ten atoms.", "notes_on_the_results": {"known_limit": "Against 12 measured cases on GaN and SiC, ten of this method's conduction edges were within about 0.8 eV, as often high as low. MgO's was about 3 eV too low, and that of an oxide of Al and Ti 1.5 eV too high. So a change in the barrier for electrons between insulators was no better than predicting none. "}, "run_times": ["r²SCAN and HSE06 on the channel's crystal in our DFT code (4 atoms): 11 s on 16 vCPUs (Intel Xeon).", "melt, quench and vibrations of the glass with PET-MAD, 6 runs (114 atoms): 1,701 to 1,749 s each on 4 vCPUs (AMD EPYC).", "r²SCAN relaxation of the glass in our DFT code, 6 runs (114 atoms): 88 to 669 s each on 16 vCPUs (AMD EPYC).", "levels of the glass in our DFT code, once with HSE06 and twice with dielectric-dependent PBE0, 6 runs (114 atoms): 209 to 320 s each on 16 vCPUs (AMD EPYC).", "melt and quench of the insulator on the channel with PET-MAD, 10 runs (291 atoms): 603 to 2,010 s each on 16 vCPUs (AMD EPYC, Intel Xeon).", "r²SCAN relaxation of the stack in our DFT code, 10 runs (381 atoms): 273 to 712 s each on 16 vCPUs (AMD EPYC)."]}